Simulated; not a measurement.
{"formula": "Ba2CrF6", "space_group": "Cmce", "property": "electric field gradients and quadrupole couplings", "method": {"name": "r²SCAN+U (U = 1 eV on Cr)", "program": "dft", "known_error": "In our tests on 74 crystals, none a known magnet or with a U, 83 quadrupole couplings lay typically 10% from the measured ones, but small ones can be far off, and in four salts with nearly degenerate d orbitals Fe's Mössbauer splittings were mostly 1.6 to 3 times too large."}, "notes": ["The gradients are for atoms at rest. Vzz is the tensor's principal value of largest size. A coupling is the size of eQVzz/h, for the isotope's tabulated quadrupole moment Q (Stone, IAEA, INDC(NDS)-0833, 2021). A site's number counts its element's sites in the structure's order.", "The gradients are those of the magnetic state, whose order, uneven filling of the orbitals or slight distortion can give a site a gradient or an asymmetry that the structure's symmetry forbids. Where it makes a site's atoms differ, the largest is given. An NQR line leaves out the hyperfine field of that order, which would split it.", "The remaining notes are on the crystal's structure and ground state.", "In our tests on five chlorides and bromides, the gap in r²SCAN with a U was up to 1.5 eV too narrow. We have tested no fluoride, whose gap may be several eV too narrow.", "r²SCAN+U can choose the wrong magnetic order, or give one to a crystal that really has none."], "caution": "The crystal's structure or ground state is in some doubt; see the notes after the results.", "values": {"sites": {"Ba": {"Vzz_1e21_V_per_m2": 4.79, "asymmetry": 0.62, "Vzz_axis": "at 38° to its shortest bond (to F)", "isotope": "137Ba", "quadrupole_coupling_size_MHz": 27.3, "highest_NQR_line_MHz": 14.5}, "Cr": {"Vzz_1e21_V_per_m2": -2.34, "asymmetry": 0.38, "isotope": "53Cr", "quadrupole_coupling_size_MHz": 8.5, "highest_NQR_line_MHz": 4.35}, "F1": {"Vzz_1e21_V_per_m2": 3.3, "asymmetry": 0.25}, "F2": {"Vzz_1e21_V_per_m2": 0.88, "asymmetry": 0.22}, "F3": {"Vzz_1e21_V_per_m2": 5.36, "asymmetry": 0.14}}}, "structure": {"cell": {"a": 15.962, "b": 5.915, "c": 5.991}, "sites": [["Ba", "8d", 0.3468, 0, 0], ["Cr", "4a", 0, 0, 0], ["F", "8d", 0.1224, 0, 0], ["F", "8e", 0.25, 0.2481, 0.25], ["F", "8f", 0, 0.199, 0.6483]], "relaxed_in": "r²SCAN+U (U = 1 eV on Cr)", "starting_structure": "a calculated one from the Alexandria database"}, "ground_state": {"method": "r²SCAN+U", "program": "dft", "energy_above_hull_meV_per_atom": 34, "magnetic_order": "ferromagnetic", "kind_of_order_is_decided_in_this_method": false}, "notes_on_the_results": {"notes": ["The remaining notes are on the crystal's structure and ground state.", "The lowest calculated mixture of competing phases rests on the fitted energy of Cr, with which that metal's compounds are usually off by 0.1 eV for each of its atoms, and seldom by over 0.3. Alloys and other metal-rich compounds of Cr are left out in r²SCAN+U, and one of them might lower the mixture.", "The magnetic order is undecided, since the lowest states are too close to rank with confidence.", "The electrons with a U may settle in several states, and this is the lowest that a search found in this cell."]}, "run_times": {"this_property": ["r²SCAN+U single point with electric field gradients (18 atoms, 160 k-points, spin-polarised): 24 s on 16 vCPUs (AMD EPYC)."]}}